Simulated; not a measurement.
{"step": "cyclo[C(CH2CH3)(O)CHCCHCH]* + O* → cyclo[C(CH2CH3)(O)CCCHCH]* + OH*", "face": "Rh(211)", "about": "Part of a network of reactions for the thermal atomic layer deposition of Rh on itself. The slab was cut from the crystal at rev-vdW-DF2's lattice (a = 3.811 Å), and is 8.4 Å thick, with its lowest 50% of atoms held. It has (111) terraces three atoms wide, between (100) steps. In rev-vdW-DF2's tests of this slab with Cl, CO and an adatom, a finer k-mesh than the energies' moved an energy of adsorption by up to 0.02 eV (1.3%), a wider cell (where the site was the same) by 0.006 eV (0.4%), and more held layers by 0.03 eV (1.7%), where the percentages are of those energies' mean size. The clean slab has no moment in rev-vdW-DF2, but r²SCAN+rVV10 has a magnetic state that is 2 meV an atom lower, which isn't used.", "method": "Plane-wave PAW DFT in our DFT code. rev-vdW-DF2 made the structures and vibrations, from starts that learned potentials proposed, and r²SCAN+rVV10, optB88-vdW and RPBE are single points on those structures. optB88-vdW is close kin to rev-vdW-DF2, so their agreement shows little, and RPBE has no dispersion, so it binds large fragments too weakly. A star marks what is adsorbed. Each fragment is alone in its cell on a clean face, where a film that grows is crowded and rough. Energies are electronic, with no zero-point energy unless they say so. The slab is Rh72, with its lowest 36 atoms held, in a cell of 1.07 nm² by 27.5 Å, with a dipole correction. Its k-mesh is 2×2 shifted for structures and 3×3 for energies, which are extrapolated from a Gaussian smearing of 0.2 eV. Each energy had a search for lower electronic states. rev-vdW-DF2's also tested for a magnet, and the other methods have spin only where it found one. Wavenumbers are with the slab held still, so by the reduced mass the stretch of a bond to one of its atoms is too low, by up to about half where that atom is much the lighter. Reactants and products are each at their lowest found, and apart, from runs that aren't among those timed here. Atoms count as bonded within 1.22 times the sum of their covalent radii plus 0.1 Å, and hollows of different stacking aren't told apart.", "search": "The learned potential PET-MAD began 18 scans and 40 guesses with the bonds half made, and refined the lowest, which it also tried at 24 other places. Another learned potential climbed from 32 copies of the lowest tops. DFT tried 2 of the lowest paths, and a lower one may exist. Moves between sites and conformers are taken to be faster than the step. One calculator jumped between all these structures, which is the likely cause of any warning on its trajectory's energy.", "known_errors": ["Against 15 barriers of small molecules on Ru, Rh, Ir and NiAl, derived from measurements (three are those of functionals that match molecular beams, one of them RPBE), the mean absolute error was 0.41 eV (46% of the mean size) in rev-vdW-DF2, 0.50 (55%) in r²SCAN+rVV10, 0.35 (39%) in optB88-vdW and 0.16 (18%) in RPBE. On average rev-vdW-DF2 put the 7 from the gas 0.56 eV (77%) too low, the 5 splittings on the surface 0.29 eV (31%) too low and the 3 recombinations 0.28 eV (22%) too high. In rev-vdW-DF2, 29 differences between them of over 0.2 eV (0.87 on average) were 58% off, and 86% had the right sign. So rev-vdW-DF2 missed our pass mark (0.2 eV and 25%, with differences under 50% off and 85% right in sign). RPBE met it. Trends between faces are barely tested. No measured case had a halogen, a precursor or a large ligand, or was on Mo or a silicide.", "A random 162 steps were searched again on PET-MAD alone, about three times as hard and from another seed. In rev-vdW-DF2 its top was over 0.1 eV lower (about 14% of a typical barrier) in 24, and that much higher in 11. Only 10 of the lower ones were converged saddles that lead to the products, and those were at most 0.5 eV lower.", "As a test of the program alone, VASP made r²SCAN+rVV10 single points on the same structures for 1099 steps of smaller fragments without spin. Its barriers differed from our DFT code's by a mean 0.004 eV (0.6% of their mean size), and by at most 0.03."], "outcome": "The top is a saddle that was converged on DFT's forces, with a negative curvature along its mode. DFT relaxations from its two sides gave the structures before and after it. Those could stop at 0.05 eV/Å, so either may be a shelf and no true minimum.", "top_above_the_reactants_eV": {"rev-vdW-DF2": 0.96, "r²SCAN+rVV10": 1.04, "optB88-vdW": 1.01, "RPBE": 0.96, "range": "0.08 eV, 8% of their mean size (0.08 eV without RPBE)"}, "reaction_energy_eV": {"rev-vdW-DF2": -0.31, "r²SCAN+rVV10": -0.39, "optB88-vdW": -0.28, "RPBE": -0.33, "range": "0.11 eV, 34% of their mean size (0.11 eV without RPBE)", "signs": "agree"}, "rates": {"about": "By transition-state theory, at kT/h over the highest in free energy of the top and the two sides, with no tunnelling, diffusion or count of equivalent paths. Where two fragments meet, a constant is per site, and is to be multiplied by both coverages. The adsorbate's atoms vibrate harmonically on a rigid slab, with imaginary modes and those under 50 cm⁻¹ raised to that, which understates the entropy of what is loosely bound.", "°C": [200, 300, 400], "forward": {"rev-vdW-DF2_zero_point_change_to_the_top_eV": -0.14, "rev-vdW-DF2_prefactor_over_the_top_at_300_°C_per_s": "9.5e+12", "log10_rate_constant_per_s": {"rev-vdW-DF2": [4.2, 5.8, 6.9], "r²SCAN+rVV10": [3.4, 5.1, 6.3], "optB88-vdW": [3.7, 5.4, 6.6], "RPBE": [4.2, 5.8, 6.9], "range": [0.8, 0.7, 0.6], "range_without_RPBE": [0.8, 0.7, 0.6]}}, "backward": {"rev-vdW-DF2_zero_point_change_to_the_top_eV": -0.13, "rev-vdW-DF2_prefactor_over_the_top_at_300_°C_per_s": "2.8e+12", "log10_rate_constant_per_s": {"rev-vdW-DF2": [0.3, 2.5, 4.0], "r²SCAN+rVV10": [-1.3, 1.1, 2.8], "optB88-vdW": [0.2, 2.4, 3.9], "RPBE": [0.2, 2.3, 3.8], "range": [1.6, 1.4, 1.2], "range_without_RPBE": [1.6, 1.4, 1.2]}}}, "in_rev-vdW-DF2": {"apart": {"cyclo[C(CH2CH3)(O)CHCCHCH]*": "O to 2 Rh; C to 1 Rh (×3); C to 2 Rh", "O*": "O to 2 Rh", "cyclo[C(CH2CH3)(O)CCCHCH]*": "O to 1 Rh; C to 2 Rh (×2); C to 1 Rh (×2)", "OH*": "O to 2 Rh"}, "along_the_path": {"before": {"eV_against_the_top_on_the_structures_mesh": -0.94, "parting_C10–H11_Å": 1.1, "forming_H11–O17_Å": 2.62, "bonded": "O to 2 Rh (×2); C to 1 Rh (×3); C to 2 Rh"}, "top": {"eV_against_the_top_on_the_structures_mesh": 0.0, "parting_C10–H11_Å": 1.42, "forming_H11–O17_Å": 1.29, "bonded": "O to 2 Rh (×2); C to 1 Rh (×3); C to 2 Rh"}, "after": {"eV_against_the_top_on_the_structures_mesh": -1.18, "parting_C10–H11_Å": 3.41, "forming_H11–O17_Å": 0.98, "bonded": "O to 2 Rh (×2); C to 2 Rh (×2); C to 1 Rh (×2)"}}, "at_the_top": {"bonds_to_the_slab_Å": {"O9–Rh(s)": [2.05, 2.13], "C10–Rh(s)": [2.02], "C12–Rh(s)": [2.04, 2.21], "C13–Rh(s)": [2.21], "C15–Rh(s)": [2.14], "O17–Rh(s)": [1.99, 2.02]}, "own_bonds_Å": {"C1–C5": 1.53, "C5–C8": 1.53, "C8–O9": 1.46, "C8–C10": 1.54, "C10–C12": 1.43, "C12–C13": 1.49, "C8–C15": 1.54, "C13–C15": 1.44}, "bader_charge_e": -1.37, "bader_charges_e": {"C1": 0.03, "C5": 0.06, "C8": 0.45, "O9": -0.9, "C10": -0.27, "C12": -0.2, "C13": -0.09, "C15": -0.11, "O17": -0.84}, "work_function_eV": {"clean": 5.15, "with_it": 4.78}, "d_band_centre_of_the_bonded_atoms_when_clean_eV": -1.73, "largest_move_of_a_slab_atom_Å": 0.16, "wavenumbers_cm-1": "1661i 82 92 143 166 194 219 237 296 303 317 344 377 416 459 493 506 553 581 628 731 753 777 835 857 895 929 949 995 1007 1042 1102 1112 1132 1152 1228 1251 1285 1287 1297 1368 1425 1448 1452 2927 2946 2964 2988 3012 3020 3037", "structure_Å": "C1 0.00 0.00 3.99; H2 0.96 0.38 3.62; H3 0.13 -1.06 4.27; H4 -0.25 0.56 4.90; C5 -1.11 0.18 2.95; H6 -1.23 1.24 2.70; H7 -2.07 -0.18 3.34; C8 -0.85 -0.56 1.63; O9 -1.98 -0.23 0.77; C10 0.46 -0.13 0.93; H11 1.11 1.05 1.38; C12 1.23 -1.30 0.63; C13 0.64 -2.46 1.34; H14 1.26 -3.26 1.77; C15 -0.66 -2.08 1.82; H16 -1.14 -2.55 2.69; O17 1.81 2.13 1.49; Rh(s) -1.72 0.08 -1.32; Rh(s) -3.17 -1.74 0.03; Rh(s) 0.68 0.91 -0.78; Rh(s) 0.39 -1.67 -1.38; Rh(s) 2.81 -0.88 -0.58; Rh(s) -0.98 -3.33 0.12; Rh(s) 1.03 3.38 0.10; Rh(s) 3.15 1.74 0.06"}}, "run_times": ["a search for a fragment's poses with the learned potential PET-MAD (88 atoms): 687 s on 16 vCPUs (Intel Xeon).", "a search for a step's saddles with the learned potential PET-MAD (89 atoms): 923 s on 16 vCPUs (AMD EPYC).", "rev-vdW-DF2 search for a saddle and its ends in our DFT code, with the learned potential PET-MAD choosing the steps (89 atoms): 1,467 s on 16 vCPUs (Intel Xeon).", "rev-vdW-DF2 relaxation of a slab in our DFT code (72 atoms): 34 s on 16 vCPUs (AMD EPYC).", "rev-vdW-DF2 single point on a slab in our DFT code, with a search for lower electronic states, 3 runs (72 to 89 atoms): 21 to 380 s each on 16 vCPUs (AMD EPYC).", "r²SCAN+rVV10 single point on a slab in our DFT code, with a search for lower electronic states, 2 runs (72 to 89 atoms): 139 to 449 s each on 16 vCPUs (AMD EPYC, Intel Xeon).", "optB88-vdW single point on a slab in our DFT code, with a search for lower electronic states, 2 runs (72 to 89 atoms): 38 to 112 s each on 16 vCPUs (AMD EPYC, Intel Xeon).", "RPBE single point on a slab in our DFT code, with a search for lower electronic states, 2 runs (72 to 89 atoms): 29 to 67 s each on 16 vCPUs (AMD EPYC, Intel Xeon).", "searches for saddles and their ends with a learned potential, and not DFT (89 atoms): 16 s on one shared H100.", "rev-vdW-DF2 force constants of an adsorbate by finite differences in our DFT code, 3 runs (89 atoms): 669 to 2,649 s each on 16 vCPUs (AMD EPYC, Intel Xeon)."]}